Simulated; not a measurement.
{"formula": "Ag2SnSe3", "space_group": "Imm2", "property": "point defect", "of": {"defect": "Sn on Se's site", "site": ["Se", "2b", 0, 0.5, 0.2707]}, "method": {"name": "HSE06 supercell at one k-point, with the atoms held where r²SCAN+rVV10 left them after a search in PBEsol, and corrected for its size", "program": "VASP 6.6.1, with our DFT code for the band gap and the permittivities, and pydefect 0.10.1 for the correction", "known_error": "This sort of defect wasn't checked systematically, but donors' levels deeper than 0.1 eV were 0.3 eV from measured ones on average, and anion vacancies' 0.5 eV; those tests had no host whose gap r²SCAN closes."}, "notes": ["Only the nearest neighbours are listed, so longer bonds may be left out.", "The values leave out spin–orbit coupling.", "The remaining notes are on the crystal's structure and ground state.", "r²SCAN+rVV10 puts Cu's and Ag's filled d levels too high, so such a compound's gap is typically 0.6 to 1.1 eV too narrow, and can close."], "caution": "Some of these results are doubtful; see the notes after them.", "values": {"host_band_gap_eV": 0.11, "stable_charges": [0], "transition_levels": []}, "structure": {"cell": {"a": 4.216, "b": 12.638, "c": 6.156}, "sites": [["Ag", "4d", 0, 0.3357, 0], ["Sn", "2a", 0, 0, 0.0338], ["Se", "2b", 0, 0.5, 0.2707], ["Se", "4d", 0, 0.1679, 0.2512]], "relaxed_in": "r²SCAN+rVV10", "starting_structure": "a calculated one from the Open Quantum Materials Database"}, "ground_state": {"method": "r²SCAN+rVV10", "program": "our DFT code", "energy_above_hull_meV_per_atom": 34, "magnetic_order": "none"}, "notes_on_the_results": {"notes": ["Charges from +2 to −2 were calculated, in a supercell of 48 atoms whose images lie 10.4 Å apart. There, at one mean-value k-point, away from Γ, VASP relaxed 14 defect structures with PBEsol, and then, with r²SCAN+rVV10, the best at each charge that the defect held. A relaxation stops, often at its first step in the second functional, once it is predicted to gain under 4 meV more in the first or 8 meV in the second, and that gain is counted. One that runs out of steps may have up to 50 meV left. The size correction (after Kumagai and Oba) uses a static permittivity of 10.0 to 13.0 by axis, from our DFT code's perturbation theory with r²SCAN. That functional gives this crystal next to no gap, so the permittivity is a rough one, from a coarse k-mesh that avoids the points of high symmetry, and with the response to a field in HSE06. Of two sites it is on the one that is lowest at a charge of −2, by 1.03 eV in PBEsol. Its other charges were started only there, and on another site its levels may differ.", "VASP then ran HSE06 on three of the defect's structures and on the perfect cell, with the atoms held. Those are the states that were stable in r²SCAN or might become so, and the hybrid hasn't tested any other charge. The valence-band top is the perfect cell's highest level, moved by r²SCAN's step from its k-point to the true top, and the gap of 0.1 eV is HSE06's by our DFT code.", "The defect is neutral at every Fermi level, with no level found in the gap. No positive state was found to be stable in the gap (though the crossing (+1/0) lies only 0.27 eV inside the valence band). No negative state was found to be stable in the gap (though the crossing (0/−1) lies only 0.46 eV inside the conduction band).", "Counting from the valence-band top, the study from r²SCAN+rVV10's energies, in the same gap, has no level in the gap.", "At a charge of 0, it has 2 Ag at 2.78 Å and 2 Sn at 2.95 Å, where Se had 2 Ag at 2.66 Å and 2 Sn at 2.66 Å, and lies 0.8 Å off the site.", "In r²SCAN+rVV10 the crystal's bands meet or nearly do, so its step to the valence-band top is rough.", "The remaining notes are on the crystal's structure and ground state.", "Another structure of this formula, one built by analogy in space group Cc, lies 16 meV per atom below the crystal."]}, "run_times": {"this_property": ["Our DFT code, r²SCAN single point, 2 runs (6 atoms): 8 s (72 k-points) and 24 s (540 k-points) on 4 vCPUs (AMD EPYC).", "Our DFT code, r²SCAN single point with band energies, 2 runs (6 atoms, 320 k-points): 13 s (bands at 210 k-points) and 27 s (bands at 711 k-points) on 16 vCPUs (AMD EPYC).", "Our DFT code, r²SCAN single point with band energies, 3 runs (6 atoms): from 12 s (135 k-points, bands at 4 k-points) to 23 s (320 k-points, bands at 36 k-points) on 4 vCPUs (AMD EPYC), summing to 56 s.", "Our DFT code, HSE06 single point with band energies, 3 runs (6 atoms, 135 k-points): from 2.1 min (bands at 5 k-points) to 2.4 min (bands at 7 k-points) on 16 vCPUs (AMD EPYC), summing to 6.8 min.", "Our DFT code, HSE06 single point (6 atoms, 135 k-points): 65 s on 16 vCPUs (AMD EPYC).", "Our DFT code, r²SCAN DFPT permittivity and Born charges with their ground state, stopped by an error (6 atoms, 48 k-points): 79 s on 16 vCPUs (AMD EPYC).", "Our DFT code, HSE06 DFPT permittivity and Born charges with their ground state (6 atoms, 48 k-points): 24 min on 16 vCPUs (AMD EPYC).", "Our DFT code, r²SCAN DFPT Γ-point phonons with their ground state (6 atoms, 48 k-points): 8.5 min on 4 vCPUs (AMD EPYC).", "pydefect, finite-size charge corrections, 16 runs: 2 to 3 s each on 4 vCPUs, summing to 37 s.", "Its runs, timed or not, include those on the perfect crystal, and the semilocal search for the defect's structures."]}}